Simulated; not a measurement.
{"formula": "BaFe3Ge2", "space_group": "P6_3/mmc", "property": "optical response and colour of a metal", "method": {"name": "r²SCAN", "program": "dft", "known_error": "In our tests on 21 metals, its reflectance near 633 nm missed the measured one by 4 percentage points in the median, but by 19 to 28 in copper, TiN and AuAl₂, and in an earlier test by 38 in VN."}, "notes": ["The spectrum is that of independent particles, without local fields or spin–orbit coupling. The free electrons' damping isn't calculated, but taken as 0.1 eV. The transitions between bands are smeared by 0.1 eV, and their lifetimes, which would smooth peaks and dips, are left out.", "A reflectance is a flat surface's at normal incidence, and the colour is that of its mirror reflection in daylight. They and ε are means over polarisations. The film is free-standing and has that mean ε, and the sunlight is AM1.5G. The sphere is far smaller than the wavelength, and a value for a range is a mean over photon energy.", "These are the figures of the magnetic order that is given, and can change much with that order. The plasma energy and colour can be far off if the moments are false.", "The lowest plasmon is taken as the first energy at which ε₁ rises through zero with an ε₂ under 2, or under 5 if that zero is sharp. The strongest peak of energy loss can lie far higher. Over 8 eV ε₁ often grazes zero, so the plasmon can be many eV wide, and another zero could have counted. Its energy hasn't been tested against measurement.", "The remaining notes are on the crystal's structure and ground state.", "r²SCAN puts the magnetic metals Cr, Fe and Co too low in energy beside many of their compounds, so one that has been made can seem unstable, most of all where that element is among its competing phases.", "r²SCAN can give a metal moments that are too large, or that the real one lacks, and can choose the wrong order."], "values": {"unscreened_plasma_energy_of_free_electrons_eV": 3.38, "least_unscreened_plasma_energy_over_polarisations_eV": 1.24, "polarisation_of_plasmon_and_onset": "across c", "lowest_plasmon_eV": 12.84, "interband_onset_eV": null, "reflectance_percent": {"450 nm": 41, "550 nm": 46, "633 nm": 51, "650 nm": 51}, "permittivity_at_633_nm": {"ε1": -1.5, "ε2": 14}, "interband_ε2": {"0.5 eV": 62, "0.75 eV": 44, "1 eV": 25, "1.25 eV": 17, "1.5 eV": 17, "2 eV": 13, "3 eV": 9.0, "5 eV": 6.7}, "plasmonic_quality_−ε1/ε2_at_633_nm": 0.11, "colour_CIELAB": {"L*": 74, "a*": 3, "b*": 7, "C*": 7}, "sunlight_absorbed_by_an_opaque_piece_percent": 46, "daylight_through_a_10_nm_film_percent": 38, "width_of_hyperbolic_range_eV": 0.0, "absorption_of_a_small_sphere_in_water_um2_per_um3": {"400 to 700 nm": 22, "700 to 1350 nm": 7.4}, "mean_interband_ε2_from_800_to_2500_nm": 31}, "structure": {"cell": {"a": 4.084, "c": 15.795}, "sites": [["Ba", "2b", 0, 0, 0.25], ["Fe", "2a", 0, 0, 0], ["Fe", "4f", "1/3", "2/3", 0.0576], ["Ge", "4f", "1/3", "2/3", 0.5993]], "relaxed_in": "r²SCAN", "starting_structure": "a calculated one from the Alexandria database"}, "ground_state": {"method": "r²SCAN", "program": "dft", "energy_above_hull_meV_per_atom": 105, "magnetic_order": "antiferromagnetic"}, "notes_on_the_results": {"notes": ["The free electrons' plasma energy is 3.38 eV (4.0 across c and 1.2 along c). The plasmon is given for light polarised across c, where the crystal conducts best. That polarisation's ε₁ first rises through zero at 3.50 eV, but with an ε₂ of 7.8 that is too damped to count as a plasmon. The lowest zero that is sharp, or has little loss, is the plasmon at 12.84 eV.", "For light polarised across c, the ε₂ of the transitions between bands is already over 1 at 0.3 eV, the lowest energy that is looked at, so no onset is given. A clear window, in which it stays under 1 just above the plasmon, is looked for only where the plasmon lies under 5 eV.", "At 633 nm, by axis, ε is −5.2 + 14i across c and 5.8 + 13i along c. Depending on the polarisation, it reflects 57% across c and 41% along c, a contrast of 16 points.", "The absorption of a small sphere of it in water has no strong, clear peak between 0.5 and 5 eV, but rises to 65 μm² per μm³ by 5 eV. The sphere's plasmon needs ε₁ near −3.5 and a small ε₂.", "From 1.31 eV to 3.50 eV, ε₁ is negative for one polarisation and positive for another, and that is the widest of several such stretches. But to count as hyperbolic it has to be larger in size than ε₂ in both, and no such range is 0.05 eV wide. Within that stretch it comes nearest at 1.72 eV, where ε is −7.9 + 16i across c and 5.2 + 8.8i along c."]}, "run_times": {"this_property": ["r²SCAN single point with independent-particle optics (12 atoms, 576 k-points, 197 bands, k·p interpolation between the k-points, spin-polarised): 1.9 min on 16 vCPUs (AMD EPYC)."]}}